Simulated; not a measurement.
{"formula": "SrCoAgP", "space_group": "P4/nmm", "property": "relaxed structure and formation energy", "method": {"name": "r²SCAN", "program": "dft", "known_error": "On magnetic metals in our tests, it missed measured formation enthalpies by 0.08 eV per atom and volumes by 2% on average. Its competing phases and elements may have used any of our builds. Put on one zero, their energies agreed within 0.13 meV per atom in nine of ten, but about one magnetic run in fifty ended in another state."}, "notes": ["A learned potential took the relaxation's first steps, and DFT finished it. No distortion of lower symmetry was looked for, except any that an order of spins or orbitals brings, so the crystal may be unstable against one.", "The hull is built from a list of measured and predicted phases of these elements, in the same method. Most of those were relaxed by a learned potential and then loosely by DFT, which in a few left the potential's cell as it was.", "In our tests the cohesive energies of 22 transition metals missed by 0.4 eV per atom on average, and a compound carries its elements' errors in proportion.", "The states at the Fermi level are averaged over about 0.1 eV.", "Our list of phases has no other structure of this formula, so none was compared.", "r²SCAN puts the magnetic metals Cr, Fe and Co too low in energy beside many of their compounds, so one that has been made can seem unstable, most of all where that element is among its competing phases. In our tests, the formation energies of CoSb, Co₂P, Zr₂Co, HfCo₂, FeGe, FeSi and Cr₃Si lay about 0.1 to 0.2 eV per atom above measured ones, but those of Pt's alloys with Cr or Fe (CrPt₃, FePt, FePt₃ and Fe₃Pt) lay about as far below.", "r²SCAN can give a metal moments that are too large, or that the real one lacks, and can choose the wrong order."], "caution": "Some of these results are doubtful; see the notes after them.", "values": {"formation_energy_eV_per_atom": -0.599, "energy_above_hull_meV_per_atom": 69, "cohesive_energy_eV_per_atom": 3.79, "band_gap_eV": 0.0, "states_at_fermi_level_per_eV_per_atom": 0.44, "unenhanced_sommerfeld_coefficient_mJ_per_K2_per_mol_of_atoms": 1.04, "density_g_per_cm3": 5.88, "volume_Å3_per_atom": 20.14, "magnetic_order": "antiferromagnetic", "kind_of_order_is_decided_in_this_method": false, "net_moment_μB_per_formula_unit": 0.0, "dimensions_of_bonding": 3, "is_polar": false, "nearest_neighbours_Å": {"Co–P": 2.21, "Ag–Ag": 2.7, "Sr–P": 3.13}, "neighbours": {"Sr": "4 P at 3.13 Å, 4 Co at 3.30 Å and 4 Ag at 3.41 Å [1 more P at 3.81 Å]", "Co": "4 P at 2.21 Å and 4 Co at 2.70 Å [CoP₄ tetrahedron, angles 105 to 119°]", "Ag": "4 Ag at 2.70 Å and 4 Sr at 3.41 Å", "P": "4 Co at 2.21 Å and 4 Sr at 3.13 Å [PCo₄Sr₄ square antiprism]"}, "shortest_distances_of_other_pairs_Å": {"Sr–Sr": 3.82}, "lowest_mixture_of_other_formulas": [{"formula": "SrAgP", "space_group": "P6_3/mmc", "share_of_atoms": 0.75, "formation_energy_eV_per_atom": -0.89, "structure_is_from": "the Materials Project"}, {"formula": "Co", "share_of_atoms": 0.25}], "energy_above_that_mixture_meV_per_atom": 69}, "structure": {"origin_choice": 2, "cell": {"a": 3.823, "c": 11.028}, "sites": [["Sr", "2c", 0.25, 0.25, 0.2442], ["Co", "2a", 0.75, 0.25, 0], ["Ag", "2b", 0.75, 0.25, 0.5], ["P", "2c", 0.25, 0.25, 0.8985]], "relaxed_in": "r²SCAN", "before_relaxation": {"source": "a calculated one from the Alexandria database", "space_group": "P4/nmm", "origin_choice": 2, "cell": {"a": 3.85, "c": 11.085}, "sites": [["Sr", "2c", 0.25, 0.25, 0.2437], ["Co", "2a", 0.75, 0.25, 0], ["Ag", "2b", 0.75, 0.25, 0.5], ["P", "2c", 0.25, 0.25, 0.8965]]}}, "notes_on_the_results": {"notes": ["Through its 4 P, Sr shares edges with 4 Sr and 4 Co, and corners with 4 Sr (Sr–P–Sr 120°) and 8 Co. Through its 4 P, Co shares edges with 4 Sr and 4 Co, and corners with 8 Sr and 4 Co (Co–P–Co 119°). That count leaves out Ag.", "The formation energy is relative to fcc Sr (ferromagnetic in r²SCAN, unlike the real metal; the moments lower that metal by about 8 meV per Sr atom), ferromagnetic fcc Co (lower in r²SCAN than its usual form), fcc Ag and black P (measured enthalpies usually start from red P or else from white P, which lies higher).", "The magnetic order is undecided, since the lowest states are too close to rank with confidence."]}, "run_times": {"relaxation_and_ground_state": ["The learned potential PET-OMat, first guess at the structure, which DFT may not use (8 atoms): 24 s on 4 vCPUs (AMD EPYC).", "r²SCAN single point, 7 runs (8 atoms): from 10 s (300 k-points, light settings) to 28 s (588 k-points, spin-polarised) on 4 vCPUs (AMD EPYC), summing to 2.0 min.", "r²SCAN single point, 12 runs (spin-polarised): from 12 s (8 atoms, 800 k-points) to 98 s (32 atoms, 200 k-points) on 16 vCPUs (AMD EPYC), summing to 6.4 min.", "r²SCAN relaxation, 2 runs (spin-polarised, 5 steps): 12 s (8 atoms, 256 k-points) and 93 s (32 atoms, 81 k-points) on 16 vCPUs (AMD EPYC).", "r²SCAN single point (8 atoms, 300 k-points, spin-polarised, light settings): 63 s on 4 vCPUs (AMD EPYC).", "r²SCAN single point (16 atoms, 144 k-points, spin-polarised, light settings): 15 s on 16 vCPUs (AMD EPYC).", "r²SCAN single point with band energies (16 atoms, 400 k-points, bands at 96 k-points, spin-polarised): 45 s on 16 vCPUs (AMD EPYC).", "Together these used 2.7 vCPU-hours."]}}